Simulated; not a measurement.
{"title": "A matched pair for the selective deposition of Mo: MoCl₅, with SiMe₃(NMe₂) as the inhibitor, on Mo(110) and on ZnO", "precursor": "MoCl₅ [molybdenum pentachloride]", "inhibitor": "SiMe₃(NMe₂) [(dimethylamino)trimethylsilane]", "co-reactant": "H₂ [hydrogen]", "series": ["Selective deposition: MoCl₅ [molybdenum pentachloride], after SiMe₃(NMe₂) [(dimethylamino)trimethylsilane], on two surfaces. The first is bare Mo(110), and the second is each member in turn"], "method": "Plane-wave PAW DFT, on periodic slabs. Learned potentials quenched any glass and proposed the poses and paths, and r²SCAN+rVV10 refined the lowest, so it gives the structures, bond lengths and charges. The other functionals' energies are single points on those structures, with hybrids only where the slab has a gap. A lower pose or path may exist, and only a few sorts of first reaction were searched. On a layer those were up to three sorts at what is left of the surface, and one attack on the inhibitor.", "known_errors": "Such calculations failed our test of whether they predict a measured selectivity. A kinetic rule, which we fixed beforehand, turned their energies into a call of growth on one surface, on the other, or with no selectivity. It was right for 22 of 50 published cases (44%), where always saying “no selectivity” is right for 25. Of the 25 selective cases it got 6 and had 3 backwards, and it called 9 of the other 25 selective. Where all the functionals agreed it was right for 19 of 38. On 24 further cases it got 11, as does that same guess. This tests the slabs, the energies and that rule together, and says nothing of any one energy's accuracy. The simpler comparisons of rates that are given here weren't tested themselves, and neither they nor the methods' agreement should be read as a forecast of whether or where a film grows. Each surface is one small, ideal patch, which is taken to stay as it is. A rate is that of the most reactive site that was found, however scarce, so a face with few such sites can seem as reactive as one with many. Steps, grain boundaries, dirt, later reactions, the precursor's decomposition in the gas and the growth of nuclei are left out, so a ratio of first steps' rates isn't a film's selectivity. This method's transition states missed our check against measurements: r²SCAN+rVV10 put 18 of 19, mostly of small molecules on silicon and metals, lower against the gas than experiments do, and was off by 0.38 eV on average (76% of their mean size, or 3.7 decades in a rate at 250 °C), and rev-vdW-DF2 by 0.30 eV (59%). A second check judged r²SCAN+rVV10's mean errors by pass marks that we fixed beforehand. Its measurements are mostly of small molecules, and its desorptions mostly of weakly bound ones, near 200 K. The 55 free-energy barriers to desorption from metals were 22% off, mostly too high, which passes, but is no better than guessing one value for all (rev-vdW-DF2 was 30% off, mostly too low, and misses). Without Au and Ag r²SCAN+rVV10's error is 32%, which would miss. The 31 on bare oxides and graphite were 18% off, which passes (rev-vdW-DF2 was 29% off, and misses). The 20 prefactors of desorption were 1.5 decades off, mostly too high, which only just passes, but is no better than guessing one value for all. The 16 free-energy barriers to a first reaction on metals were 26% off, mostly too low, which misses (rev-vdW-DF2 was 26% off, mostly too low, and misses). The 14 free-energy barriers to a layer's decomposition on metals were 51% off, mostly too high, which misses, and is no better than guessing one value for all (rev-vdW-DF2 was 50% off, and misses). The worst was four times too high, in a perfect layer that left its fragments no free site, and 3 more layers gave no value. The 10 chances that a precursor reacts at a collision were 4.2 decades off, too high in 8, which misses, and is no better than guessing one value for all (rev-vdW-DF2 was 4.0 decades off, too high in 8, and misses). About half of those references are our estimates from the dose that saturates a face, whereas the calculation is for its best site. The 12 chances that H₂ or CH₄ reacts at a collision with a metal were 1.6 decades off, too high in 12, which passes (rev-vdW-DF2 was 1.0 decades off, too high in 10, and passes). The 43 full layers' densities were 27% off, which misses. On metals the outcome was right for 42 of 43 molecules that react on heating, and 18 of 27 that leave whole, which misses. Another 5 of its slowest cases hadn't ended. No rate was checked for a precursor of Mo, Ru or Hf, on a native oxide, or for any precursor on a layer.", "definitions": "Energies are electronic ones, in eV, with no zero-point term. A binding energy, a top and a reaction energy count from the surface and the molecule apart, and are negative where they lie lower. A reaction's top is its highest saddle, or what stands in for one, and its products may lie higher still. Its barrier is that top above the whole molecule's bound state, as it's given. No barrier was searched between that state and the gas or a path's start, so the desorption barrier is taken as the binding's size. A reaction's values are those of the site where its path was followed, and its product may lie lower at another. A table of the fastest reaction's rates takes each method's own fastest at each temperature. But on a layer each reaction's way in from the gas was followed too, and gives the top where it's the harder step. A layer's loss counts from the intact layer, with any co-reactant apart. It's that of one of the better-held molecules, so a weaker one may go sooner, and the last ones later. A method that has no value for it is given r²SCAN+rVV10's in the fates. Those and the uptakes are a freshly dosed layer's, before any co-reactant. A star marks what is bound to the surface, and ·H a molecule or ligand that has taken up a hydrogen.", "rates": {"about": "Rates are by transition-state theory, from each named method's energies on r²SCAN+rVV10's structures, with a value for each temperature. The spread is the range of the methods' logarithms. rev-vdW-DF2 and optB88-vdW are close kin, so their agreement shows little. Gases are ideal, with their translation, rigid rotation, symmetry number and spin. Calculated vibrations are r²SCAN+rVV10's harmonic ones, of the whole molecule and of the surface's light atoms that it engages. A small imaginary one counts as real, and any under 50 cm⁻¹ is raised to that. Vibrations from the clean face are r²SCAN+rVV10's harmonic ones for the same sort of state without the inhibitor, so they leave out any entropy that crowding takes. Estimated vibrations come from a rule of ours, which turns a gas's rigid motions into soft vibrations and is fitted to calculated ones, so their prefactors are only typical ones. On 919 calculated states, most of them outside that fit, it misses the free energy's thermal part by 12% on average (about 13-fold in a rate at 280 °C), and by far more with bulky ligands, so it's shifted to match a like calculated state where there is one. Every site is taken to cover 0.2 nm², to match the calculated one, to ignore its neighbours and to trap each molecule that strikes it while it's empty. Desorption follows from that by detailed balance. “At once” marks a constant over kT/h, about 10¹³ s⁻¹, where this theory fails and no spread is given. A reaction's rate is how fast an unreacted site is converted for good, if that were its only reaction. A product can fall back until its by-product leaves, or until a further step uses it up, which is assumed to take a second. Only the time that a site spends unreacted is counted, so a rate can exceed that step's. A reaction with no barrier, whose product lies below the bound molecule, is taken straight from the gas, with no wait as that molecule, so its rate is an upper limit. A layer's group that leaves as a molecule counts as lost only once it's in the gas. An H atom that splits off an arriving molecule on a metal is assumed not to return. The rate includes the wait for a molecule, so it can't exceed the collisions, and methods that all reach that limit may still differ on the barrier. Tunnelling, other conformers and a weakly bound molecule's free gliding are left out, so the spread isn't the whole error. These are single steps on an ideal face, and not rates of growth.", "celsius": [250, 400, 550], "pressures_Pa": {"precursor": 10, "inhibitor": 100, "co-reactant": 100}}, "surfaces": {"Mo(110)": {"is": "bare Mo(110)", "work_function_eV": {"r²SCAN+rVV10": 4.74}}, "ZnO": {"is": "hydroxylated wurtzite ZnO(0001), with 5.6 bridging OH per nm²", "note": "The slab is undoped, so the field of the crystal's spontaneous polarisation isn't screened by carriers.", "slab's_band_edges_from_the_vacuum_eV": {"r²SCAN+rVV10": {"highest_filled": -4.23, "lowest_empty": -2.67}, "HSE06-D3(BJ)": {"highest_filled": -4.99, "lowest_empty": -2.13}}}}, "precursor_on_the_clean_surfaces": {"Mo(110)": {"doubts": ["Some of these results are doubtful; see the notes after them."], "whole_molecule": {"held_by": "4 bonds between its Mo and the face's Mo and 8 bonds between its Cl and the face's Mo", "shortest_distances_Å": {"its Mo to the face's Mo": 2.58, "its Cl to the face's Mo": 2.41}, "its_most_stretched_bond": "Mo–Cl, by 16%", "bader_charge_of_the_bound_molecule_e": -1.8, "binding_energy_eV": {"r²SCAN+rVV10": -6.78, "rev-vdW-DF2": -6.31, "optB88-vdW": -6.23, "spread": "0.55 eV (8%)"}, "vibrations": "calculated", "desorption": {"log10_prefactor_per_second_at_400_C": 17.4, "log10_rate_constant_per_second": {"r²SCAN+rVV10": [-46.6, -32.3, -23.3], "rev-vdW-DF2": [-42.0, -28.8, -20.4], "optB88-vdW": [-41.3, -28.2, -19.9], "spread": [5.3, 4.1, 3.4]}}}, "fastest_reaction_by_r²SCAN+rVV10_at_400_C": {"equation": "MoCl₅ → MoCl₄* + Cl*", "doubts": ["Some of these results are doubtful; see the notes after them."], "sort": "scission of its Mo–Cl bond", "bader_charge_of_the_gas's_atoms_at_its_end_e": -2.19, "reaction_energy_eV": {"r²SCAN+rVV10": -7.56, "rev-vdW-DF2": -6.98, "optB88-vdW": -6.85, "spread": "0.71 eV (9%)"}, "vibrations": "calculated", "notes_on_the_results": {"doubts": ["No barrier was found on the path to its product, so its rate is an upper limit."]}}, "notes_on_the_results": {"doubts": ["The search for poses also met a reacted state (MoCl₅ → MoCl₃* + Cl* + Cl*) at about -7.7 eV in r²SCAN+rVV10, below the bound molecule and every product on the surface that is given. No path to it is given, so the molecule may be held more firmly than these values and rates suggest."]}}, "ZnO": {"cell": "1.08 nm², 114 atoms before the gas, 1×1 k-points and 540 eV", "doubts": ["Some of these results are doubtful; see the notes after them."], "whole_molecule": {"held_by": "1 bond between its Mo and the face's O, 2 bonds between its Cl and the face's Zn and 1 hydrogen bond between its Cl and the face's H", "shortest_distances_Å": {"its Mo to the face's O": 1.72, "its Cl to the face's Zn": 2.31, "its Cl to the face's H": 2.28}, "its_most_stretched_bond": "Mo–Cl, by 16%", "bader_charge_of_the_bound_molecule_e": -0.58, "binding_energy_eV": {"r²SCAN+rVV10": -4.81, "rev-vdW-DF2": -4.34, "optB88-vdW": -4.54, "HSE06-D3(BJ)": -5.26, "ωB97M-V": -5.01, "spread": "0.92 eV (19%)"}, "vibrations": "calculated", "desorption": {"log10_prefactor_per_second_at_400_C": 17.7, "log10_rate_constant_per_second": {"r²SCAN+rVV10": [-27.2, -17.2, -10.8], "rev-vdW-DF2": [-22.6, -13.6, -7.9], "optB88-vdW": [-24.5, -15.1, -9.1], "HSE06-D3(BJ)": [-31.5, -20.5, -13.6], "ωB97M-V": [-29.1, -18.6, -12.0], "spread": [8.9, 6.9, 5.7]}}}, "fastest_reaction_by_r²SCAN+rVV10_at_400_C": {"equation": "MoCl₅ → MoCl₃* + Cl* + Cl*, in which further bonds part too", "doubts": ["Some of these results are doubtful; see the notes after them."], "sort": "scission of its Mo–Cl bond", "lengths_at_its_top_Å": {"Mo–Cl, parting": 3.53, "Mo–O, forming": 5.42, "Cl–Zn, forming": 4.51}, "bader_charge_of_the_gas's_atoms_at_its_end_e": -0.8, "reaction_energy_eV": {"r²SCAN+rVV10": -5.96, "rev-vdW-DF2": -5.32, "optB88-vdW": -5.52, "HSE06-D3(BJ)": -6.46, "spread": "1.14 eV (19%)"}, "vibrations": "calculated", "log10_prefactor_per_second_at_400_C": 13.2, "notes_on_the_results": {"doubts": ["Bonds other than its own changed too, and the energies include that.", "A path with a saddle 0.39 eV lower was passed over, for its poorer product or its other stages.", "Its reaction energy is that of a lower form of the product, to which no way was calculated."]}}, "other_reactions": [{"equation": "O–H* + MoCl₅ → O–MoCl₄* + HCl", "doubts": ["Some of these results are doubtful; see the notes after them."], "r²SCAN+rVV10": {"reaction_energy_with_the_by_product_in_the_gas_eV": -2.87}, "notes_on_the_results": {"doubts": ["A stretch of its way has no located saddle, and a higher one may lie there.", "Its saddle is very loose, or another motion's."]}}], "notes_on_the_results": {"doubts": ["The face has rearranged under the bound molecule, in that 7 of its Zn–O and 1 of its O–H bonds parted. The binding includes that, and no barrier to it was searched for."]}}}, "inhibitor_on_the_clean_surfaces": {"Mo(110)": {"whole_molecule": {"held_by": "1 bond between its N and the face's Mo", "shortest_distances_Å": {"its N to the face's Mo": 2.45}, "its_most_stretched_bond": "Si–N, by 5%", "bader_charge_of_the_bound_molecule_e": -0.12, "binding_energy_eV": {"r²SCAN+rVV10": -1.33, "rev-vdW-DF2": -1.1, "optB88-vdW": -1.15, "spread": "0.23 eV (17%)"}, "vibrations": "calculated", "desorption": {"log10_prefactor_per_second_at_400_C": 18.3, "log10_rate_constant_per_second": {"r²SCAN+rVV10": [6.1, 8.9, 10.6], "rev-vdW-DF2": [8.4, 10.6, 12.0], "optB88-vdW": [7.9, 10.3, 11.7], "spread": [2.3, 1.7, 1.4]}}}, "fastest_reaction_by_r²SCAN+rVV10_at_400_C": {"equation": "SiMe₃(NMe₂) → C₅H₁₄NSi* + H*, by C–H scission", "doubts": ["Some of these results are doubtful; see the notes after them."], "sort": "scission of one of its C–H bonds", "lengths_at_its_top_Å": {"C–H, parting": 1.43}, "bader_charge_of_the_gas's_atoms_at_its_end_e": -1.11, "reaction_energy_eV": {"r²SCAN+rVV10": -2.35, "rev-vdW-DF2": -2.03, "optB88-vdW": -1.97, "spread": "0.38 eV (16%)"}, "vibrations": "calculated", "log10_prefactor_per_second_at_400_C": 12.0, "notes_on_the_results": {"doubts": ["By r²SCAN+rVV10 at 400 °C its H could return within a second, so its rate holds only if that H is carried off.", "Its reaction energy is that of a lower form of the product, to which no way was calculated."]}}, "other_reactions": [{"equation": "SiMe₃(NMe₂) → SiC₄H₁₂N* + CH₃*", "doubts": ["Some of these results are doubtful; see the notes after them."], "r²SCAN+rVV10": {"reaction_energy_eV": -2.36}, "notes_on_the_results": {"doubts": ["At 400 °C its product mostly falls back.", "Its reaction energy is that of a lower form of the product, to which no way was calculated."]}}, {"equation": "SiMe₃(NMe₂) → SiMe₃* + NMe₂*", "doubts": ["Some of these results are doubtful; see the notes after them."], "r²SCAN+rVV10": {"reaction_energy_eV": -2.42}, "notes_on_the_results": {"doubts": ["No path was found.", "On its path the molecule comes near its periodic image, so the values include that contact."]}}]}, "ZnO": {"cell": "1.08 nm², 114 atoms before the gas, 1×1 k-points and 540 eV", "doubts": ["Some of these results are doubtful; see the notes after them."], "whole_molecule": {"held_by": "1 bond between its N and the face's Zn", "shortest_distances_Å": {"its N to the face's Zn": 2.3}, "its_most_stretched_bond": "Si–N, by 4%", "bader_charge_of_the_bound_molecule_e": 0.02, "binding_energy_eV": {"r²SCAN+rVV10": -1.01, "rev-vdW-DF2": -0.62, "optB88-vdW": -0.89, "HSE06-D3(BJ)": -0.93, "ωB97M-V": -0.98, "spread": "0.39 eV (39%)"}, "vibrations": "calculated", "desorption": {"log10_prefactor_per_second_at_400_C": 18.8, "log10_rate_constant_per_second": {"r²SCAN+rVV10": [10.4, 12.3, "at once"], "rev-vdW-DF2": ["at once", "at once", "at once"], "optB88-vdW": [11.5, "at once", "at once"], "HSE06-D3(BJ)": [11.1, 12.9, "at once"], "ωB97M-V": [10.7, 12.5, "at once"]}}}, "fastest_reaction_by_r²SCAN+rVV10_at_400_C": {"equation": "SiMe₃(NMe₂) → SiMe₃* + NMe₂*", "doubts": ["Some of these results are doubtful; see the notes after them."], "sort": "scission of its Si–NMe₂ bond", "lengths_at_its_top_Å": {"O–Si, forming": 3.44}, "bader_charge_of_the_gas's_atoms_at_its_end_e": 0.23, "reaction_energy_eV": {"r²SCAN+rVV10": -1.89, "rev-vdW-DF2": -1.59, "optB88-vdW": -1.82, "HSE06-D3(BJ)": -2.0, "spread": "0.41 eV (22%)"}, "vibrations": "calculated and estimated", "log10_prefactor_per_second_at_400_C": 11.6, "notes_on_the_results": {"doubts": ["By r²SCAN+rVV10 at 400 °C its product mostly falls back, so its rate rests on the assumed further step, and would be higher if that is quicker.", "Its top has no imaginary vibration among the atoms that were moved, so it's very flat, or needs more of the face to move.", "Its top is that of an earlier step, on the one way that DFT traced back from its path's start, and another way might be lower.", "Its reaction energy is that of a lower form of the product, to which no way was calculated."]}}, "other_reactions": [{"equation": "O–H* + SiMe₃(NMe₂) → O–SiMe₃* + HNMe₂", "r²SCAN+rVV10": {"reaction_energy_with_the_by_product_in_the_gas_eV": -0.9, "the_same_with_the_product_settled_to_a_lower_form_which_the_rates_do_not_use_eV": -1.03}, "notes_on_the_results": {"doubts": ["A path with a saddle 0.42 eV lower was passed over, for its poorer product or its other stages."]}}], "notes_on_the_results": {"doubts": ["The face has rearranged under the bound molecule, in that 4 of its Zn–O bonds parted. The binding includes that, and no barrier to it was searched for."]}}}, "inhibitor_layers": {"Mo(110)": {"form": "a layer of SiC₅H₁₄N from SiMe₃(NMe₂), held by C–Mo and N–Mo bonds (SiMe₃(NMe₂) → SiC₅H₁₄N* + ½ H₂)", "molecules_in_the_cell": 3, "molecules_per_nm2": 2.0, "height_Å": 5.5, "bonds_to_the_face": {"C–Mo": {"for_each_molecule": 2.3, "mean_Å": 2.36}, "N–Mo": {"for_each_molecule": 1.0, "mean_Å": 2.44}}, "share_of_the_face_hidden_from_above": 0.82, "widest_opening_from_above_Å": 1.9, "widest_opening_with_one_missing_Å": 7.2, "energy_of_adding_the_first_eV": {"r²SCAN+rVV10": -1.64, "rev-vdW-DF2": -1.46, "optB88-vdW": -1.42, "spread": "0.22 eV (13%)"}, "loss_by_heat": {"equation": "C₅H₁₄NSi* → CH₂* + C₄H₁₂NSi*", "doubts": ["Only the scission of one of each molecule's Si–C bonds was searched. Its other bonds may part far sooner.", "Some of these results are doubtful; see the notes after them."], "reaction_energy_eV": {"r²SCAN+rVV10": -0.34, "rev-vdW-DF2": -0.27, "optB88-vdW": -0.13, "spread": "0.21 eV (62%)"}, "vibrations": "calculated and estimated", "log10_rate_of_crossing_its_top_per_molecule_per_second": {"r²SCAN+rVV10": [10.1, 10.6, 11.0], "rev-vdW-DF2": [10.3, 10.8, 11.1], "optB88-vdW": [9.4, 10.1, 10.5], "spread": [0.9, 0.7, 0.6]}, "notes_on_the_results": {"doubts": ["By r²SCAN+rVV10 at 400 °C its product mostly falls back, so its rate of crossing is an upper limit on its decomposing by this path.", "In C₅H₁₄NSi* → CH₂* + C₄H₁₂NSi* nothing was followed to the gas. Its products lie where the path ended, which may be far above their lowest places. So the molecule may decompose nearly as fast as it crosses that top."]}}, "loss_by_H₂": {"equation": "C₅H₁₄NSi* + H₂ → SiMe₃(NMe₂) + H*", "doubts": ["Some of these results are doubtful; see the notes after them."], "reaction_energy_with_the_by_product_in_the_gas_eV": {"r²SCAN+rVV10": 0.46, "rev-vdW-DF2": 0.46, "optB88-vdW": 0.58, "spread": "0.12 eV (26%)"}, "vibrations": "calculated", "notes_on_the_results": {"doubts": ["Its path passes through a minimum at -1.47 eV in r²SCAN+rVV10, and its rate includes the wait there, with another state's vibrations standing in for that minimum's.", "This is of H₂'s binding. The bound molecule has a bond far longer than in the gas (H–H, by 25%), so it's only loosely called whole.", "The layer is crowded, in that its weakest molecule gains 0.4 eV less than a lone one in r²SCAN+rVV10. Any one molecule's loss can relieve that, so a fast loss may only thin the layer."]}}}, "ZnO": {"form": "a layer of SiC₃H₉ from SiMe₃(NMe₂), held by Si–O bonds, in place of some of the face's H (SiMe₃(NMe₂) + H* → SiC₃H₉* + C₂H₇N)", "molecules_in_the_cell": 4, "molecules_per_nm2": 2.8, "height_Å": 3.6, "bonds_to_the_face": {"Si–O": {"for_each_molecule": 1.0, "mean_Å": 1.63}}, "share_of_the_face_hidden_from_above": 0.9, "widest_opening_from_above_Å": 0.9, "widest_opening_with_one_missing_Å": 5.7, "face's_protons_left_in_the_cell": {"O–H": 4}, "energy_of_adding_the_first_eV": {"r²SCAN+rVV10": -1.04, "rev-vdW-DF2": -0.88, "optB88-vdW": -1.02, "HSE06-D3(BJ)": -1.12, "ωB97M-V": -1.05, "spread": "0.24 eV (23%)"}, "loss_by_heat": {"equation": "C₃H₉OSi* + H* → C₃H₁₀OSi", "doubts": ["Some of these results are doubtful; see the notes after them."], "note": "In r²SCAN+rVV10 its top is crossed far faster than this, and the rate is set by the escape of what leaves.", "reaction_energy_with_the_by_product_adsorbed_eV": {"r²SCAN+rVV10": 1.19, "rev-vdW-DF2": 0.95, "optB88-vdW": 1.01, "HSE06-D3(BJ)": 1.17, "spread": "0.24 eV (20%)"}, "reaction_energy_with_the_by_product_in_the_gas_eV": {"r²SCAN+rVV10": 2.76, "rev-vdW-DF2": 2.33, "optB88-vdW": 2.65, "HSE06-D3(BJ)": 2.84, "spread": "0.51 eV (18%)"}, "vibrations": "calculated", "log10_rate_per_molecule_per_second": {"r²SCAN+rVV10": [-7.6, -1.9, 1.6], "rev-vdW-DF2": [-3.4, 1.3, 4.2], "optB88-vdW": [-6.5, -1.1, 2.3], "HSE06-D3(BJ)": [-8.4, -2.5, 1.2], "spread": [5.0, 3.8, 3.0]}, "notes_on_the_results": {"doubts": ["Its saddle is very loose, or another motion's."]}}, "notes_on_the_results": {"doubts": ["The direct exchange is slow. This form is taken to come instead from the faster scission of the Si–N bond, whose amide then takes a proton of the face's and leaves as the amine, by steps whose barriers weren't calculated."]}}}, "precursor_on_a_full_layer": {"ZnO": {"note": "These take the layer as given, though r²SCAN+rVV10 doesn't show it to stay at 550 °C.", "cell": "1.44 nm², with 200 atoms in the slab and its layer, 1×1 k-points and a cutoff of 540 eV", "not_searched": ["The clean face's reaction O–H* + MoCl₅ → O–MoCl₄* + HCl wasn't searched here."], "whole_molecule": {"held_by": "no bond or hydrogen bond, going by distances", "shortest_distances_Å": {"its Cl to an inhibitor's H": 2.84}, "height_of_its_Mo_above_the_undisturbed_layer's_highest_heavy_atom_Å": 3.7, "bader_charge_of_the_bound_molecule_e": -0.24, "binding_energy_eV": {"r²SCAN+rVV10": -0.48, "rev-vdW-DF2": -0.44, "optB88-vdW": -0.61, "HSE06-D3(BJ)": -0.37, "spread": "0.24 eV (50%)"}, "vibrations": "estimated", "desorption": {"log10_rate_constant_per_second": {"r²SCAN+rVV10": ["at once", "at once", "at once"], "rev-vdW-DF2": ["at once", "at once", "at once"], "optB88-vdW": [12.0, 13.1, "at once"], "HSE06-D3(BJ)": ["at once", "at once", "at once"]}}}}}, "precursor_on_a_layer_with_one_molecule_missing": {"Mo(110)": {"note": "These take the layer as given, though r²SCAN+rVV10 doesn't show it to stay at 250 or 400 or 550 °C.", "cell": "1.54 nm², with 130 atoms in the slab and its layer, 2×2 k-points and a cutoff of 510 eV", "not_searched": ["No further reaction was searched, since in the learned potential the precursor reacts freely with the face itself."], "whole_molecule": {"held_by": "bonding of its Mo to the face's Mo and bonding of its Cl to the face's Mo", "shortest_distances_Å": {"its Cl to the face's Mo": 2.45, "its Mo to the face's Mo": 2.63}, "height_of_its_Mo_above_the_undisturbed_layer's_highest_heavy_atom_Å": -2.5, "bader_charge_of_the_bound_molecule_e": -1.97, "binding_energy_eV": {"r²SCAN+rVV10": -7.35, "rev-vdW-DF2": -6.75, "optB88-vdW": -6.74, "spread": "0.61 eV (8%)"}, "vibrations": "estimated", "desorption": {"log10_prefactor_per_second_at_400_C": 18.1, "log10_rate_constant_per_second": {"r²SCAN+rVV10": [-51.4, -35.9, -26.1], "rev-vdW-DF2": [-45.7, -31.4, -22.4], "optB88-vdW": [-45.6, -31.4, -22.4], "spread": [5.8, 4.5, 3.7]}}}, "fastest_reaction_by_r²SCAN+rVV10_at_400_C": {"equation": "MoCl₅ → MoCl₄* + Cl*", "doubts": ["Some of these results are doubtful; see the notes after them."], "sort": "scission of its Mo–Cl bond", "vibrations": "from the clean face and estimated", "notes_on_the_results": {"doubts": ["No barrier was found on the path to its product, so its rate is an upper limit.", "That nothing hinders its way from the gas is the learned potential's finding alone."]}}, "other_reactions": [{"equation": "MoCl₅ → its products* (Mo–Cl parted)", "doubts": ["Some of these results are doubtful; see the notes after them."], "notes_on_the_results": {"doubts": ["No barrier was found.", "That nothing hinders its way from the gas is the learned potential's finding alone."]}}]}}, "comparison": {"about": "These are calculated steps on ideal slabs, and no forecast of whether or where a film grows, even where the methods agree. A rule that we built on such steps called 22 of 50 published cases of selective deposition rightly (44%), where always saying “no selectivity” gets 25. What follows comes from the same states as the rates above. The precursor's uptake is how often an empty site gains it for at least a second. Where the bound molecule stays that long, every collision is assumed to count, less any that a calculated saddle before that state turns back. Otherwise it's the collisions times the chance of its likeliest reaction that leaves its central atom there. It has a range where a product can fall back or carry that atom off, or where the whole molecule, if it ignored its neighbours, would fill most sites but leaves within a second, as the further step that uses that state up takes a second or no time. Where r²SCAN+rVV10 has a by-product leave within that second, its calculated exit is the further step, and gives no range. By our own criterion the inhibitor stays where a lone molecule takes the layer's form within 100 s at 100 Pa, and then can't return to the gas within a second. A form that loses an H to a metal, or an acidic one to a bare metallic nitride's N or a metal's adsorbed O (whose hop to the metal is assumed), stays instead unless it's over 0.2 eV uphill in free energy, with that H adsorbed or gone as H₂ at 0.1 Pa, and always where we lack the H's energy. The layer is then taken to be complete, unless heat removes one of its molecules, or takes one over the top of a scission on a metal (other than a β hydrogen's), within a second, which may only thin it, and the precursor then has no rate. Nor has it where a form that wouldn't last crosses such a top, or loses one of two fragments other than H, sooner than it returns to the gas. Otherwise, where no form stays the surface is taken to be clean, though a few molecules may still break there, and where only another form does, whose layer wasn't calculated, the precursor has no rate. A layer is full by our own cut-off on what a further molecule gains, and a missing molecule's site is as it was before the inhibitor came. Further bonds, cross-links and reactions of a molecule's leftover ligands are left out, and only a few sorts of loss were searched. A form that has given off a by-product is assumed not to return, though on a hydroxylated oxide it might, by taking a neighbouring OH's proton.", "the_inhibitor's_fate": {"Mo(110)": {"note": "These leave out a possible way of decomposing, which wasn't searched.", "r²SCAN+rVV10": ["thins or decomposes", "thins or decomposes", "thins or decomposes"], "rev-vdW-DF2": ["thins or decomposes", "thins or decomposes", "thins or decomposes"], "optB88-vdW": ["thins or decomposes", "thins or decomposes", "thins or decomposes"]}, "ZnO": {"r²SCAN+rVV10": ["stays", "stays", "thins or decomposes"], "rev-vdW-DF2": ["reacts too slowly to stay", "reacts too slowly to stay", "reacts too slowly to stay"], "optB88-vdW": ["stays", "stays", "thins or decomposes"], "HSE06-D3(BJ)": ["stays", "stays", "thins or decomposes"]}}, "log10_of_the_precursor's_uptake_on_Mo(110)_over_that_on_ZnO": {"without the inhibitor": {"r²SCAN+rVV10": [0.0, 0.0, 0.0], "rev-vdW-DF2": [0.0, 0.0, 0.0], "optB88-vdW": [0.0, 0.0, 0.0], "spread": [0.0, 0.0, 0.0]}}, "at_400_C": {"without the inhibitor": "By r²SCAN+rVV10, on Mo(110) the precursor binds by 6.8 eV and stays, and is assumed to be taken up at every collision, which is an upper limit, as any barrier on its way in is left out. On ZnO the precursor binds by 4.8 eV and stays, and is assumed to be taken up at every collision, which is an upper limit, as any barrier on its way in is left out. On ZnO the face has to rearrange to reach its bound state. Its calculated uptake is within tenfold on the two by all 3 methods. It's over 1 s⁻¹ on both by all 3 methods."}}}